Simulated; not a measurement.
{"formula": "Ba3Fe10SnO20", "space_group": "C2/m", "property": "effective masses", "method": {"name": "r²SCAN+U without spin–orbit coupling or phonons, as the bare bands' conductivity masses, averaged over each edge's carriers at 300 K", "program": "The DFT code and BoltzTraP2 26.3.1"}, "notes": ["A carrier's mass is the harmonic mean over directions.", "The distance to the next band is the least at one k-point, among the states within 0.1 eV of the edge.", "The moments are held in their order, which a real crystal may have lost at 300 K. Another order, even of nearly the same energy, can halve or double a heavy mass.", "Values are capped at 50 mₑ. A heavier mass is only rough, and the interpolation's noise can make it far too light.", "These masses can depend strongly on the U, and with the same U two codes differed by a quarter in one of our tests. Real carriers in such a crystal may hop as small polarons, which are left out.", "The remaining notes are on the crystal's structure and ground state.", "In our tests on oxides, the gap in r²SCAN with a U missed measured ones by 0.5 eV on average, and was about as often too wide as too narrow.", "r²SCAN+U can choose the wrong magnetic order, or give one to a crystal that really has none."], "caution": "Some of these results are doubtful; see the notes after them.", "values": {"electron_mass_mₑ": 36, "electron_masses_by_direction_mₑ": {"at 2° from c": 15, "at 2° from the normal to the bc plane": "over 50", "along b": "over 50"}, "electron_density_of_states_mass_mₑ": 16, "effective_density_of_conduction_states_at_300_K_per_cm3": 1.5e+21, "distance_to_the_next_conduction_band_of_its_spin_eV": 0.0, "hole_mass_mₑ": 10, "hole_masses_by_direction_mₑ": {"at 29° from the normal to the ab plane": 5.5, "at 14° from [10−1]": 11, "along b": 38}, "hole_density_of_states_mass_mₑ": 7.0, "effective_density_of_valence_states_at_300_K_per_cm3": 4.6e+20, "distance_to_the_next_valence_band_of_its_spin_eV": 0.0}, "structure": {"cell": {"a": 16.153, "b": 11.904, "c": 5.256, "beta": 107.84}, "sites": [["Ba", "2a", 0, 0, 0], ["Ba", "4i", 0.28, 0, 0.2674], ["Fe", "4h", 0, 0.3635, 0.5], ["Fe", "8j", 0.1386, 0.2834, 0.166], ["Fe", "8j", 0.1443, 0.1375, 0.6576], ["Sn", "2b", 0, 0.5, 0], ["O", "4i", 0.0988, 0, 0.5167], ["O", "4i", 0.4351, 0, 0.6055], ["O", "8j", 0.0741, 0.3782, 0.8863], ["O", "8j", 0.0833, 0.2548, 0.4279], ["O", "8j", 0.1416, 0.1426, 0.0104], ["O", "8j", 0.24, 0.3607, 0.3252]], "relaxed_in": "r²SCAN+U (U = 2.5 eV on Fe)", "starting_structure": "a calculated one from the Materials Project"}, "ground_state": {"method": "r²SCAN+U", "program": "dft", "energy_above_hull_meV_per_atom": 15, "magnetic_order": "antiferromagnetic"}, "notes_on_the_results": {"notes": ["Electrons: 14.6 mₑ at 2° from c, 88 at 2° from the normal to the bc plane and 320 along b, with a harmonic mean of 36.2. Their density-of-states mass, with all bands and valleys, is 15.6 mₑ. At the edge's own wavevector, the next band of its spin lies 0.01 eV higher. Among the states within 0.1 eV of the edge, that vertical distance falls to zero.", "The magnetic cell is twice as large as the crystal's primitive cell. That folds the bands, so the next band can be the same one, brought from another wavevector."], "on_the_method": {"known_error": "We have no test on magnets or on bands as narrow as its electrons' and holes', whose masses depend strongly on the functional and the U, and whose real carriers often hop as small polarons."}}, "run_times": {"this_property": ["r²SCAN+U single point with band energies, 8 runs (68 atoms, 48 k-points, spin-polarised): from 1.9 min (bands at 22 k-points) to 7.3 min (bands at 160 k-points) on 16 vCPUs (AMD EPYC), summing to 43 min.", "BoltzTraP2, band interpolation and Boltzmann transport (68 atoms, 44 bands, 391 irreducible k-points): 8 s on 4 vCPUs (AMD EPYC).", "Together these used 12 vCPU-hours."]}}